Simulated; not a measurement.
{"formula": "MgSn3Te4", "space_group": "P4/mmm", "property": "phonon spectrum", "method": {"name": "harmonic phonons by finite displacements in r²SCAN+rVV10", "program": "The DFT code for the forces and phonopy 4.13 for the interpolation, with our own scripts for the force constants and sums", "known_error": "In our tests on crystals that r²SCAN makes metals without moments, the entropy at 298 K was typically 2% from the measured one and at worst 13% too low (13 crystals), the highest optical frequency at Γ, without any longitudinal shift, typically 4% and at worst 14% (14), and the zone's boundary wasn't tested."}, "notes": ["The force constants are from frozen waves at 6 distinct wavevectors, on a superlattice that is at least 8 Å across. The softest waves were calculated again with more k-points.", "The electrons are smeared by 0.15 eV, which weakens any anomaly that comes from the Fermi surface.", "On a superlattice under 10 Å across the displacements may be off by 5% or more, since it has few of the long waves on which they rest.", "The sums over the modes are given whether or not the crystal survives to each temperature, and leave out anharmonicity, thermal expansion and the electrons' part.", "The k-points can move a metal's low modes far: in our tests a denser mesh raised one by half in one metal, and made a large imaginary one real in another.", "An instability that the Fermi surface causes between the calculated wavevectors could be missed, as could a weak one to a uniform strain.", "The Debye temperature is that of a Debye spectrum with the same mean frequency, and can lie far from the usual one, which rests on the sound waves.", "The dispersion's lines are in the reciprocal axes of the conventional cell, and run from Γ up to the wave that doubles the primitive cell. A point with * is interpolated, which is least sure for the lowest branches, and can make a real mode imaginary. On a superlattice under 10 Å across, a low mode with * can be off by half or more, as one was in our test of HfVGe.", "The values leave out spin–orbit coupling."], "caution": "Some of these results are doubtful; see the notes after them.", "structure": {"cell": {"a": 4.432, "c": 12.427}, "sites": [["Mg", "1a", 0, 0, 0], ["Sn", "1b", 0, 0, 0.5], ["Sn", "2h", 0.5, 0.5, 0.2464], ["Te", "1c", 0.5, 0.5, 0], ["Te", "1d", 0.5, 0.5, 0.5], ["Te", "2g", 0, 0, 0.2389]], "relaxed_in": "r²SCAN+rVV10", "starting_structure": "a calculated one from the Alexandria database"}, "values": {"has_imaginary_modes": false, "highest_frequency_cm-1": 213, "optical_frequencies_at_gamma_cm-1": [29, 29, 32, 32, 36, 36, 41, 41, 55, 56, 56, 62, 65, 65, 73, 73, 78, 86, 117, 120, 193], "frequencies_at_zone_boundary_cm-1": {"Z": [21, 21, 21, 21, 35, 35, 41, 41, 41, 41, 45, 45, 55, 57, 70, 70, 72, 72, 74, 89, 90, 131, 135, 213], "M": [37, 37, 41, 43, 49, 49, 50, 50, 63, 63, 67, 70, 70, 72, 78, 78, 84, 84, 89, 89, 92, 102, 117, 188], "X": [40, 47, 47, 68, 68, 76, 78, 79, 82, 87, 101, 102, 105, 107, 108, 111, 111, 111, 118, 118, 120, 126, 189, 195], "R": [40, 47, 55, 66, 69, 79, 79, 80, 80, 96, 102, 105, 105, 106, 108, 108, 111, 111, 112, 116, 123, 136, 189, 202], "A": [41, 41, 44, 44, 51, 51, 59, 63, 63, 68, 71, 72, 72, 75, 77, 77, 80, 82, 82, 90, 90, 109, 122, 193]}, "dispersion_cm-1": {"(ζ, 0, 0)": {"ζ = 0": [0, 0, 0, 29, 29, 32, 32, 36, 36, 41, 41, 55, 56, 56, 62, 65, 65, 73, 73, 78, 86, 117, 120, 193], "ζ = 1/8*": [15, 28, 37, 40, 44, 46, 46, 49, 53, 56, 56, 60, 64, 66, 72, 72, 73, 78, 80, 82, 92, 120, 120, 193], "ζ = 1/4*": [29, 41, 52, 56, 58, 62, 63, 64, 73, 73, 78, 81, 81, 87, 87, 87, 90, 93, 96, 99, 106, 119, 146, 194], "ζ = 3/8*": [40, 41, 51, 65, 66, 72, 75, 76, 77, 85, 96, 97, 98, 101, 103, 105, 105, 107, 110, 114, 119, 119, 177, 195], "ζ = 1/2": [40, 47, 47, 68, 68, 76, 78, 79, 82, 87, 101, 102, 105, 107, 108, 111, 111, 111, 118, 118, 120, 126, 189, 195]}, "(ζ, ζ, 0)": {"ζ = 0": [0, 0, 0, 29, 29, 32, 32, 36, 36, 41, 41, 55, 56, 56, 62, 65, 65, 73, 73, 78, 86, 117, 120, 193], "ζ = 1/8*": [20, 39, 44, 46, 52, 54, 56, 57, 59, 60, 64, 67, 69, 71, 75, 81, 81, 84, 84, 86, 94, 120, 123, 193], "ζ = 1/4*": [35, 48, 57, 57, 59, 67, 72, 73, 74, 76, 78, 85, 87, 90, 90, 93, 93, 97, 98, 99, 112, 118, 134, 193], "ζ = 3/8*": [41, 45, 53, 53, 57, 62, 64, 66, 70, 73, 73, 76, 79, 86, 86, 89, 91, 92, 92, 95, 96, 117, 118, 190], "ζ = 1/2": [37, 37, 41, 43, 49, 49, 50, 50, 63, 63, 67, 70, 70, 72, 78, 78, 84, 84, 89, 89, 92, 102, 117, 188]}, "(0, 0, ζ)": {"ζ = 0": [0, 0, 0, 29, 29, 32, 32, 36, 36, 41, 41, 55, 56, 56, 62, 65, 65, 73, 73, 78, 86, 117, 120, 193], "ζ = 1/8*": [6, 6, 15, 29, 29, 32, 32, 36, 36, 41, 41, 55, 55, 58, 66, 66, 71, 73, 73, 78, 87, 109, 129, 196], "ζ = 1/4*": [11, 11, 28, 28, 30, 32, 32, 37, 37, 41, 41, 52, 52, 64, 68, 68, 72, 73, 73, 86, 91, 107, 135, 203], "ζ = 3/8*": [16, 16, 25, 25, 34, 34, 39, 39, 41, 41, 44, 48, 48, 65, 69, 69, 71, 72, 72, 89, 91, 121, 137, 210], "ζ = 1/2": [21, 21, 21, 21, 35, 35, 41, 41, 41, 41, 45, 45, 55, 57, 70, 70, 72, 72, 74, 89, 90, 131, 135, 213]}}, "density_of_states": {"bin_width_cm-1": 20, "percent_of_modes": [0, 2, 18, 26, 29, 13, 4, 1, 1, 3, 1]}, "mean_frequency_cm-1": 87, "mean_frequency_by_element_cm-1": {"Mg": 132, "Sn": 76, "Te": 84}, "debye_temperature_of_the_mean_frequency_K": 167, "widest_gap_cm-1": 0, "zero_point_energy_meV_per_atom": 16.2, "vibrational_free_energy_meV_per_atom": {"50 K": 14, "100 K": 6, "200 K": -27, "298 K": -72, "600 K": -254, "1000 K": -556}, "vibrational_entropy_J_per_K_mol_atoms": {"50 K": 9.8, "100 K": 22.9, "200 K": 38.9, "298 K": 48.6, "600 K": 65.9, "1000 K": 78.6}, "isochoric_heat_capacity_J_per_K_mol_atoms": {"50 K": 15.5, "100 K": 21.7, "200 K": 24.0, "298 K": 24.5, "600 K": 24.8, "1000 K": 24.9}, "isochoric_specific_heat_at_298_K_J_per_g_K": 0.22, "mean_on_site_force_constant_N_per_m": {"Mg": 29, "Sn": 45, "Te": 57}, "rms_displacement_along_one_axis_at_298_K_Å": {"Mg": 0.174, "Sn": 0.122, "Te": 0.107}, "rms_displacement_along_one_axis_at_0_K_Å": {"Mg": 0.079, "Sn": 0.046, "Te": 0.042}, "rms_displacement_by_axis_at_298_K_Å": {"Mg": {"c": 0.122, "perpendicular to c": 0.195}, "Sn": {"c": 0.131, "perpendicular to c": 0.118}, "Te": {"c": 0.108, "perpendicular to c": 0.107}}}, "ground_state": {"method": "r²SCAN+rVV10", "program": "dft", "energy_above_hull_meV_per_atom": 32, "magnetic_order": "none"}, "notes_on_the_results": {"notes": ["The zone's boundary is listed only where a wave doubles the cell. The softest mode there has 52% of its kinetic energy on Te and 42% on Sn, and moves the atoms mostly perpendicular to c. Mg moves furthest.", "The spectrum has no gap wider than 6 cm⁻¹.", "It's calculated as a metal, without LO–TO splitting, so if the real crystal has a gap, the top of each band of modes may be too low."]}, "run_times": {"this_property": ["r²SCAN+rVV10 single point (8 atoms, 400 k-points): 18 s on 4 vCPUs (AMD EPYC).", "r²SCAN+rVV10 single point, 34 runs: from 15 s (8 atoms, 1,024 k-points) to 83 s (16 atoms, 512 k-points) on 16 vCPUs (AMD EPYC), summing to 24 min.", "phonopy, phonon spectrum and thermal properties from given force constants (8 atoms): 2 s on 4 vCPUs (Intel Xeon).", "phonopy, phonon density of states from given force constants (8 atoms): 3 s on 4 vCPUs (Intel Xeon).", "phonopy, phonon dispersion from given force constants (8 atoms): 2 s on 4 vCPUs (Intel Xeon).", "Together these used 6.3 vCPU-hours."]}}